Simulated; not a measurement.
{"series": "Crystals of M(C11H19N2)2(NtBu)Cl2 (C11H19N2 is CC(C)(C)c1cc(C(C)(C)C)[n-]n1; NtBu is CC(C)(C)[N-2])", "what_changes": "the metal M, or the crystal's form", "about": "These values are gathered from the members' own records, and the series may have further members that aren't given here. A pair of members is compared in the methods that have both. The methods disagree on it if two put it in opposite orders, each by more than any stated margin, and it's otherwise too close to tell if one is within that margin. Signs are counted likewise. A percentage is null where the mean size is within the margin. Agreement between methods doesn't show that they're right.", "quantities": [{"quantity": "the static energy of sublimation, in kJ/mol", "methods_and_checks": ["Plane-wave PAW DFT in VASP 6.6.1, at 520 eV, without spin–orbit coupling. rev-vdW-DF2 relaxed the crystal, with its cell and in its starting symmetry unless a mode at Γ proved clearly unstable, and the free molecule. r²SCAN-D4, r²SCAN+rVV10 and, in all but the dearest crystals, PBE0-D4 are single points on those structures. The compound is taken to stay this crystal and to evaporate whole: melting, other crystal forms, the loss of a ligand and decomposition weren't calculated, so a value doesn't show that it can be sublimed. In a check against measurements, rev-vdW-DF2 met our marks for enthalpies and temperatures, but missed our mark for changes between like compounds. They're mostly halides, carbonyls, cyclopentadienyls and β-diketonates, with no amide or alkoxide. Some vibrations, single points and gases' shapes were redone after its first scores. On 69 measured crystals the enthalpy's mean error was 13% in rev-vdW-DF2, 13% in r²SCAN-D4, 19% in r²SCAN+rVV10 and 11% in PBE0-D4, with biases of +8%, +3%, +17% and +3%. Part of that is the measurements', as two of one compound differ by 13% on average, in the 39 that have several. In rev-vdW-DF2 the change between 92 like pairs was off by 14 kJ/mol (81% of its mean size), with the right sign in 40 of the 53 changes of 10 kJ/mol or more. On 29, the kelvins at which a measured pressure is reached were off by 8%, 12%, 8% and 12%, in that order of methods, and the pressures by a mean 1.0, 1.6, 1.0 and 1.7 powers of ten. For the 16 metal-organics, hypothetical packings included, log10 of the calculated pressure over the measured one averaged +1.2, +1.9, +0.1 and +2.4, and 9 M(acac)3's entropies of sublimation were 12 to 20% too high, which r²SCAN+rVV10's high enthalpies offset. Hypothetical packings were off by 24% in 25 enthalpies and 15% in 6 temperatures, in rev-vdW-DF2. The worst temperature, ZrBr4's, was off by -44%."], "members": [{"member": "Mo(C11H19N2)2(NtBu)Cl2 in P2_1/c, COD 4327736", "rev-vdW-DF2": 168.1, "r²SCAN-D4": 147.9, "r²SCAN+rVV10": 173.2, "PBE0-D4": 144.2}, {"member": "W(C11H19N2)2(NtBu)Cl2 in P2_1/c, hypothetical, packed as its analogue in COD 4327736", "rev-vdW-DF2": 166.6, "r²SCAN-D4": 146.7, "r²SCAN+rVV10": 171.7, "PBE0-D4": 142.3}], "agreement": {"margin": 2.0, "all methods": {"on_each_member's_sign": {"agree": 2, "disagree": 0}, "on_each_pair's_order": {"agree": 0, "disagree": 0, "too_close_to_tell": 1}}, "r²SCAN-D4 against rev-vdW-DF2": {"on_each_member's_sign": {"agree": 2, "disagree": 0}, "on_each_pair's_order": {"agree": 0, "disagree": 0, "too_close_to_tell": 1}, "mean_difference": -20.0, "mean_absolute_difference_as_percent_of_the_mean_size": 12.0, "mean_absolute_difference_in_changes_between_members_as_percent_of_their_mean_size": null}, "r²SCAN+rVV10 against rev-vdW-DF2": {"on_each_member's_sign": {"agree": 2, "disagree": 0}, "on_each_pair's_order": {"agree": 0, "disagree": 0, "too_close_to_tell": 1}, "mean_difference": 5.1, "mean_absolute_difference_as_percent_of_the_mean_size": 3.0, "mean_absolute_difference_in_changes_between_members_as_percent_of_their_mean_size": null}, "PBE0-D4 against rev-vdW-DF2": {"on_each_member's_sign": {"agree": 2, "disagree": 0}, "on_each_pair's_order": {"agree": 0, "disagree": 0, "too_close_to_tell": 1}, "mean_difference": -24.1, "mean_absolute_difference_as_percent_of_the_mean_size": 14.4, "mean_absolute_difference_in_changes_between_members_as_percent_of_their_mean_size": null}}}]}